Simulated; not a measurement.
{"formula": "Rb3TlU2Te6", "space_group": "C2/m", "property": "Bader charges", "method": {"name": "r²SCAN+rVV10, with Bader's analysis of the density", "program": "our DFT code", "known_error": "In our tests on over 100 crystals, our DFT code's and VASP's mean charges of an element differed by 0.01 e in the median, and by about 0.3 e at most, in perchlorates, where our DFT code's match a calculation with all the electrons."}, "notes": ["Sites are numbered by element in the order of the structure's list, and are given only where an element's atoms differ by 0.05 e or more.", "A Bader charge is not an oxidation state: in a salt it's usually smaller, and in an alloy it also counts how the atoms share the space.", "Our own script averages the atoms' charges, and gives any maximum of the density on a bond between two like atoms of a non-metal or metalloid to those atoms.", "The values leave out spin–orbit coupling.", "The remaining notes are on the crystal's structure and ground state.", "A partly filled 5f shell has several states in r²SCAN, and a calculation can end in one that is up to 0.1 eV per atom above the lowest, with another gap and another ranking of the magnetic orders.", "The ground state's moments on uranium are the spins alone, without the orbital moments that spin–orbit coupling brings. The real moments on uranium, and their order, may be quite different, or they may vanish.", "With moments on an open 5f shell, the gap in r²SCAN+rVV10 was typically one to two thirds of HSE06's in our tests, both without spin–orbit coupling, which may narrow them.", "r²SCAN+rVV10 can choose the wrong magnetic order, or give one to a crystal that really has none."], "caution": "The crystal's structure or ground state is in some doubt; see the notes after the results.", "values": {"mean_charges_e": {"Rb": 0.78, "Tl": 0.43, "U": 1.79, "Te": -1.06}, "charges_of_unlike_sites_e": {"Te1": -1.09, "Te2": -1.1, "Te3": -0.99}, "mean_basin_volumes_Å3": {"Rb": 30.4, "Tl": 33.0, "U": 23.6, "Te": 50.0}}, "structure": {"cell": {"a": 21.131, "b": 4.624, "c": 10.03, "beta": 105.69}, "sites": [["Rb", "2a", 0, 0, 0], ["Rb", "4i", 0.3466, 0, 0.6611], ["Tl", "2c", 0, 0, 0.5], ["U", "4i", 0.3313, 0, 0.1662], ["Te", "4i", 0.171, 0, 0.6314], ["Te", "4i", 0.178, 0, 0.057], ["Te", "4i", 0.4747, 0, 0.2456]], "relaxed_in": "r²SCAN+rVV10", "starting_structure": "a calculated one from the Alexandria database"}, "ground_state": {"method": "r²SCAN+rVV10", "program": "our DFT code", "energy_above_hull_meV_per_atom": 12, "magnetic_order": "antiferromagnetic"}, "notes_on_the_results": {"notes": ["The remaining notes are on the crystal's structure and ground state.", "In its magnetic order, a distortion strains the crystal by up to 0.4% and shifts atoms by up to 0.01 Å, which is averaged out in the structure that is given.", "The ground state's band edges weren't searched for again with spin–orbit coupling, so its gap with that may be too wide."]}, "run_times": {"this_property": ["Our DFT code, r²SCAN+rVV10 single point with Bader charges (24 atoms, 48 k-points, spin-polarised): 47 min on 16 vCPUs (Intel Xeon)."]}}